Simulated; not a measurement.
{"property": "cleavage", "host": "PtSe2", "host_structure": "1T", "plane": "(1 0 -1 0)", "series": ["The cleavage of 1T-PtSe2", "The cleavage of 1T crystals on (1 0 -1 0)"], "definition": "The work of separation is the energy to part the crystal at a cut, per unit area, and so is the sum of the two new faces' energies. The rigid one moves the two sides apart with no atom relaxed, and the traction is its slope with the opening. The cut is the one with the lowest relaxed work that was found in the plane's own cell, and the lowest work also counts any wider cell that was searched. Griffith's toughness is the stress intensity at which a sharp mode-I crack on this plane releases the lowest work, by anisotropic elasticity in plane strain. It is given as a range over the directions of the crack's front. It leaves out lattice trapping and plastic flow, so a ductile metal's real toughness is far higher. The z axis is the plane's normal, so a slab's upper face is (1 0 -1 0).", "method": "r²SCAN+rVV10 in VASP 6.6.1 (a patched build), on 15 atoms that are 16.1 Å thick, in a cell of 3.73 × 5.30 Å, with about 12.5 Å of vacuum once they're apart. The learned potential PET-MAD ranked 4 cuts of the plane's own cell, and searched the lowest for other forms, in 38 relaxations from shakes and bursts of heat. It searched 3 doubled cells and the 2×2 one likewise, for reconstructions and stepped cuts, in 1728 more. r²SCAN+rVV10 then relaxed the starts that are listed, and every value and structure here is DFT's. No atom was added or removed, and a reconstruction of a longer period would be missed. Proposed forms in which a layer peels off were left out, since in a metastable crystal they begin another phase. So were clean faces on which the search's heat or hard shakes had put an atom on another element's site, or sunk one metal below another, which takes diffusion. The slab's middle, with 3 of its atoms, was held as in the crystal. The rest was relaxed on 48 k-points, and the energy is on 108 k-points, with Methfessel–Paxton smearing of 0.2 eV and, where its faces differ, a dipole correction. A relaxation had that only if the slab has a gap and its two vacuum levels differ by over 1 eV. The closed cell has the same points in the plane, and its cut was opened by lengthening its third vector, with fewer points along that as it opens, which can move the curve's tail by up to 3% of the work. All values are from plane waves to 600 eV and the PAW datasets Pt_sv_GW and Se_GW (but Se_sv_GW in rev-vdW-DF2 and Se_sv_GW in optB88-vdW). Stresses were corrected for the basis's Pulay stress. Moments, parallel on each face, were tried on the atoms that lose bonds, in the rigid cut and in any low slab with a gap under 0.6 eV. A magnetic state is given if it's over 4 meV lower, so where moments are just setting in, a traction can be too high by a few per cent of the peak. rev-vdW-DF2 and optB88-vdW repeated the key energies, and the traction at r²SCAN+rVV10's peak, as single points on its structures, strained to their own lattices. The other functionals had the starting moments of r²SCAN+rVV10's magnetic states, and tried no others. Bader's charges are from critic2. Neighbours are listed out to 3.07 Å, or to 1.22 times the nearest one's distance if that is more, and gaps are those on the k-mesh. There is no spin–orbit coupling, zero-point motion or temperature.", "known_errors": "The main method missed its check against published measurements, most of them taken from abstracts or at second hand: Griffith's toughness was off by 64% (1.3 MPa√m) at the median of 12 measured planes of metallic crystals, and too low in 9, as plastic flow adds to the real one, and the order was right in 60% of the pairs whose measurements differ by over 30%. The plane of lowest toughness was one that is seen to cleave most readily in 36 of 47 crystals. In a sample of planes, a finer k-mesh or a thicker slab moved the work by under 1%, but by 3% where a face reconstructs deeply. Single points in a second code, our DFT code, on the same structures gave most works within 2%, and all within about 4%. With dispersion a slab still attracts its images: twice the vacuum raised such functionals' works by up to 0.013 J/m², which is 3% of a layered crystal's. A harder search of the wider cells was then added wherever a wider form competes, except in metallic elements, but such a plane may have a still lower one. The traction is that of the cut of the lowest rigid work, and on the learned potential another cut's peak is over 10% lower in 4% of planes. ", "doubts": ["Some of these results are doubtful; see the notes after them."], "rigid_work_of_separation_J_per_m2": {"r2SCAN+rVV10": 2.38, "rev-vdW-DF2": 2.06, "optB88-vdW": 2.07}, "relaxed_work_of_separation_J_per_m2": {"r2SCAN+rVV10": 2.18, "rev-vdW-DF2": 1.94, "optB88-vdW": 1.927}, "relaxed_work_of_separation_in_a_wider_cell_J_per_m2": {"r2SCAN+rVV10": 2.01, "rev-vdW-DF2": 1.81, "optB88-vdW": null}, "agreement_on_the_lowest_work": "The methods span 0.2 J/m², or 10% of their mean size.", "peak_traction_GPa": {"r2SCAN+rVV10": 19.6, "rev-vdW-DF2": 17.5, "optB88-vdW": 16.7}, "agreement_on_the_traction": "The methods span 2.9 GPa, or 16% of their mean size.", "opening_at_the_peak_r2SCAN+rVV10_ang": 0.51, "Griffith_toughness_r2SCAN+rVV10_MPa_sqrt_m": [0.421, 0.547], "stiffness_along_the_normal_r2SCAN+rVV10_GPa": 177, "cut": {"bonds_broken_in_the_cell": "2 Pt–Se of 2.52 Å", "outermost_atoms": "1 Se on both faces", "gap_between_its_atomic_planes_ang": 1.08, "bonds_broken_per_nm2": 10.1, "rigid_work_per_broken_bond_r2SCAN+rVV10_eV": 1.47}, "perfect_crystal_r2SCAN+rVV10": {"space_group": "P-3m1 (164)", "conventional_cell_to_which_the_indices_refer": {"a_ang": 3.729, "c_ang": 5.299, "gamma": 120.0}, "atoms": [{"element": "Se", "neighbours_ang": "3 Pt at 2.515", "bader_charge_e": -0.08}, {"element": "Pt", "neighbours_ang": "6 Se at 2.515", "bader_charge_e": 0.15}]}, "rigid_opening_r2SCAN+rVV10": {"columns": ["opening_ang", "energy_J_per_m2", "traction_GPa"], "rows": ["0 | 0.0 | 0.0", "0.15 | 0.094 | 11.4", "0.3 | 0.315 | 17.3", "0.45 | 0.595 | 19.5", "0.51 | 0.713 | 19.6", "0.6 | 0.888 | 19.3", "0.8 | 1.252 | 16.6", "1.05 | 1.596 | 11.1", "1.4 | 1.875 | 5.56", "1.9 | 2.063 | 2.62", "2.6 | 2.195 | 1.36", "3.6 | 2.289 | 0.62", "apart | 2.379 | –"]}, "starts_on_the_coarser_mesh_r2SCAN+rVV10": [{"start": "the rigid cut", "work_J_per_m2": 2.18, "ended": "as the one given"}, {"start": "a shake of the best", "work_J_per_m2": 2.18}, {"start": "the potential's lowest", "cells": 2, "cut": "another, which is stepped", "work_J_per_m2": 2.01, "ended": "as the one given"}, {"start": "the potential's lowest", "cells": 2, "cut": "another, which is stepped", "work_J_per_m2": 2.28}], "relaxed_slab_r2SCAN+rVV10": {"work_function_eV": 5.81, "outermost_atoms_of_either_face": [{"element": "Se", "depth_ang": 0.0, "moved_outwards_ang": -0.01, "moved_sideways_ang": 0.02, "neighbours_ang": "2 Pt at 2.449", "bader_charge_e": -0.14}, {"element": "Pt", "depth_ang": 1.1, "moved_outwards_ang": -0.03, "moved_sideways_ang": 0.18, "neighbours_ang": "3 Se at 2.446, 2 Se at 2.512", "bader_charge_e": 0.12}, {"element": "Se", "depth_ang": 2.05, "moved_outwards_ang": 0.09, "moved_sideways_ang": 0.09, "neighbours_ang": "2 Pt at 2.512, 1 Pt at 2.554", "bader_charge_e": -0.1}], "structure": {"cell_ang": [[3.729, 0.0, 0.0], [0.0, 5.299, 0.0], [0.0, 0.0, 27.6]], "atoms_ang": ["Se 0.000 -3.977 6.257", "Pt 1.865 0.176 7.355", "Se 0.000 -1.211 8.310", "Se 1.865 -3.953 9.496", "Pt 3.729 0.044 10.535", "Se 1.865 -1.280 11.588", "Se 3.729 -3.998 12.709", "Pt 5.594 0.000 13.786", "Se 3.729 -1.301 14.862", "Se 5.594 -4.019 15.983", "Pt 7.458 -0.044 17.036", "Se 5.594 -1.345 18.075", "Se 7.458 -4.087 19.261", "Pt 9.323 -0.176 20.216", "Se 7.458 -1.322 21.315"]}}, "slab_in_the_wider_cell_r2SCAN+rVV10": {"cell": "3.73 × 10.60 Å", "sort": "a stepped cut, which shares the atoms otherwise between the sides", "work_function_eV": {"upper_face": 5.52, "lower_face": 5.63}, "outermost_atoms_of_the_upper_face": [{"element": "Se", "depth_ang": 0.0, "neighbours_ang": "1 Pt at 2.403, 2 Pt at 2.527", "bader_charge_e": -0.09}, {"element": "Se", "depth_ang": 0.65, "neighbours_ang": "2 Pt at 2.448, 1 Pt at 2.528", "bader_charge_e": -0.04}, {"element": "Pt", "depth_ang": 0.7, "neighbours_ang": "2 Se at 2.448, 2 Se at 2.527, 2 Pt at 2.854", "bader_charge_e": 0.01}, {"element": "Se", "depth_ang": 1.38, "neighbours_ang": "2 Pt at 2.490", "bader_charge_e": -0.19}, {"element": "Pt", "depth_ang": 2.39, "neighbours_ang": "1 Se at 2.403, 3 Se at 2.460, 2 Pt at 2.854", "bader_charge_e": 0.08}], "outermost_atoms_of_the_lower_face": [{"element": "Se", "depth_ang": 0.0, "neighbours_ang": "2 Pt at 2.459", "bader_charge_e": -0.19}, {"element": "Pt", "depth_ang": 0.87, "neighbours_ang": "1 Se at 2.415, 2 Se at 2.459, 2 Se at 2.512", "bader_charge_e": 0.12}, {"element": "Se", "depth_ang": 1.63, "neighbours_ang": "1 Se at 2.366, 1 Pt at 2.526", "bader_charge_e": -0.07}, {"element": "Se", "depth_ang": 1.71, "neighbours_ang": "2 Pt at 2.512, 1 Pt at 2.548", "bader_charge_e": -0.15}], "structure": {"cell_ang": [[3.729, 0.0, 0.0], [0.0, 10.597, 0.0], [0.0, 0.0, 29.7]], "atoms_ang": ["Se -0.009 -3.497 6.612", "Se -1.871 1.154 9.302", "Pt -3.739 0.029 10.535", "Pt -1.874 5.753 7.482", "Se -4.535 -0.673 8.243", "Se -3.741 4.293 8.321", "Se -1.888 -3.750 9.635", "Se -3.714 1.303 12.702", "Pt -5.594 0.000 13.786", "Pt -3.745 5.469 10.581", "Se -5.617 -1.270 11.611", "Se -5.611 4.080 11.561", "Se -3.733 -3.953 12.784", "Se -5.594 1.301 15.939", "Pt -7.459 -0.016 17.014", "Pt -5.594 5.299 13.786", "Se -7.458 -1.301 14.862", "Se -7.458 3.998 14.862", "Se -5.594 -3.998 15.939", "Se -7.459 1.062 19.301", "Pt -9.324 -0.237 20.237", "Pt -7.459 5.333 17.030", "Se -9.324 -1.337 18.031", "Se -9.323 4.096 18.207", "Se -7.458 -3.791 19.044", "Se -9.323 -0.024 22.631", "Pt -11.188 -1.579 21.930", "Pt -9.323 5.638 20.203", "Se -9.323 -3.164 21.983", "Se -11.188 4.361 21.249"]}}, "notes_on_the_results": {"doubts": ["optB88-vdW gave no result in the wider cell. Its run crashed, or ran out of time or memory."]}, "run_times": ["r²SCAN+rVV10 relaxation of the crystal, in VASP (3 atoms): 1,275 s on 16 vCPUs (Intel Xeon).", "a search of cuts and their faces on the learned potential PET-MAD (15 atoms): 88 s on 16 vCPUs (AMD EPYC).", "r²SCAN+rVV10 relaxation of a slab, in VASP (15 atoms): 1,250 s on 16 vCPUs (AMD EPYC).", "r²SCAN+rVV10 trial of moments, in VASP (15 atoms): 806 s on 16 vCPUs (AMD EPYC).", "r²SCAN+rVV10 relaxation of a slab, from a shake, in VASP (15 atoms): 1,458 s on 16 vCPUs (Intel Xeon).", "r²SCAN+rVV10 single point of the closed cell, in VASP (15 atoms): 924 s on 16 vCPUs (AMD EPYC).", "r²SCAN+rVV10 single point of a slab, in VASP, 2 runs (15 atoms): 672 to 1,808 s each on 16 vCPUs (AMD EPYC).", "r²SCAN+rVV10 single point of a partly opened cut, in VASP, 11 runs (15 atoms): 469 to 1,211 s each on 16 vCPUs (AMD EPYC).", "rev-vdW-DF2 relaxation of the crystal, in VASP (3 atoms): 1,168 s on 16 vCPUs (AMD EPYC).", "rev-vdW-DF2 single point of the closed cell, in VASP (15 atoms): 2,255 s on 16 vCPUs (AMD EPYC).", "rev-vdW-DF2 single point of a slab, in VASP, 2 runs (15 atoms): 1,353 to 1,381 s each on 16 vCPUs (AMD EPYC).", "rev-vdW-DF2 single point of a partly opened cut, in VASP (15 atoms): 3,215 s on 16 vCPUs (AMD EPYC).", "optB88-vdW relaxation of the crystal, in VASP (3 atoms): 1,327 s on 16 vCPUs (AMD EPYC).", "optB88-vdW single point of the closed cell, in VASP (15 atoms): 1,656 s on 16 vCPUs (Intel Xeon).", "optB88-vdW single point of a slab, in VASP, 2 runs (15 atoms): 3,312 to 8,856 s each on 16 vCPUs (Intel Xeon).", "optB88-vdW single point of a partly opened cut, in VASP (15 atoms): 2,322 s on 16 vCPUs (AMD EPYC).", "a search of faces in a wider cell on the learned potential PET-MAD, 11 runs (30 to 60 atoms): 206 to 1,866 s each on 16 vCPUs (AMD EPYC, Intel Xeon).", "r²SCAN+rVV10 relaxation of a slab, in VASP, 3 runs (30 atoms): 476 to 3,145 s each on 32 vCPUs (AMD EPYC, Intel Xeon).", "r²SCAN+rVV10 trial of moments, in VASP (30 atoms): 2,465 s on 32 vCPUs (Intel Xeon).", "r²SCAN+rVV10 single point of a slab, in VASP, 2 runs (30 atoms): 807 to 2,044 s each on 32 vCPUs (AMD EPYC, Intel Xeon).", "rev-vdW-DF2 single point of a slab, in VASP, 2 runs (30 atoms): 3,748 to 5,942 s each on 32 vCPUs (AMD EPYC).", "optB88-vdW single point of a slab, in VASP (30 atoms): 4,205 s on 32 vCPUs (AMD EPYC).", "a single point, in VASP, with no result as it passed its time limit: 36,004 s on 32 vCPUs (Intel Xeon).", "r²SCAN+rVV10 phonons and stiffness of the unstrained crystal, in VASP (24 atoms): 6,894 s on 32 vCPUs (AMD EPYC)."]}